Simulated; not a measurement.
{"formula": "CaAuSb", "space_group": "R3m", "property": "relaxed structure and formation energy", "method": {"name": "r²SCAN+rVV10", "program": "dft"}, "notes": ["A learned potential took the relaxation's first steps, and DFT finished it. No distortion of lower symmetry was looked for, except any that an order of spins or orbitals brings, so the crystal may be unstable against one.", "The values with spin–orbit coupling rest on a further run, with no atom moved. All the others leave it out.", "The hull is built from a list of measured and predicted phases of these elements, in the same method. Most of those were relaxed by a learned potential and then loosely by DFT, which in a few left the potential's cell as it was.", "In our tests the cohesive energies of 22 transition metals missed by 0.4 eV per atom on average, and a compound carries its elements' errors in proportion.", "The states at the Fermi level are averaged over about 0.1 eV.", "A label such as Ca1 counts that element's sites, in the structure's order.", "The formation energy is relative to fcc Ca, fcc Au and rhombohedral Sb."], "values": {"formation_energy_eV_per_atom": -0.853, "energy_above_hull_meV_per_atom": 57, "cohesive_energy_eV_per_atom": 3.79, "band_gap_eV": 0.0, "states_at_fermi_level_per_eV_per_atom": 0.17, "unenhanced_sommerfeld_coefficient_mJ_per_K2_per_mol_of_atoms": 0.4, "density_g_per_cm3": 7.75, "volume_Å3_per_atom": 25.62, "magnetic_order": "none", "formation_energy_with_spin_orbit_eV_per_atom": -0.86, "band_gap_with_spin_orbit_eV": 0.0, "states_at_fermi_level_with_spin_orbit_per_eV_per_atom": 0.17, "dimensions_of_bonding": 3, "is_polar": true, "nearest_neighbours_Å": {"Au–Sb": 2.7, "Ca–Au": 2.94}, "neighbours": {"Ca1": "6 Au (3 at 2.96 and 3 at 3.50 Å) and 6 Sb (3 at 3.27 and 3 at 3.40 Å)", "Ca2": "4 Au (1 at 2.94 and 3 at 3.23 Å) and 6 Sb (3 at 3.40 and 3 at 3.46 Å)", "Au1": "4 Sb (3 at 2.80 and 1 at 3.13 Å) and 4 Ca (1 at 2.94 and 3 at 2.96 Å)", "Au2": "3 Sb at 2.70 Å and 6 Ca (3 at 3.23 and 3 at 3.50 Å)", "Sb1": "4 Au (3 at 2.70 and 1 at 3.13 Å) and 6 Ca (3 at 3.27 and 3 at 3.46 Å)", "Sb2": "3 Au at 2.80 Å and 6 Ca at 3.40 Å"}, "lowest_mixture_of_other_formulas": [{"formula": "Ca3Au4Sb2", "space_group": "C2/m", "share_of_atoms": 0.75, "formation_energy_eV_per_atom": -0.82, "structure_is_from": "Alexandria"}, {"formula": "CaSb2", "space_group": "P2_1/m", "share_of_atoms": 0.25, "formation_energy_eV_per_atom": -0.73, "structure_is_from": "the Materials Project"}], "energy_above_that_mixture_meV_per_atom": -55}, "measured": ["Measured on CaSbAu (P63/mmc): volume 23.85 Å³/atom (diffraction)."], "structure": {"cell": {"a": 4.633, "c": 24.812}, "sites": [["Ca", "3a", 0, 0, 0], ["Ca", "3a", 0, 0, 0.1643], ["Au", "3a", 0, 0, 0.2827], ["Au", "3a", 0, 0, 0.7579], ["Sb", "3a", 0, 0, 0.409], ["Sb", "3a", 0, 0, 0.582]], "relaxed_in": "r²SCAN+rVV10", "before_relaxation": {"source": "a calculated one from the Alexandria database", "space_group": "R3m", "cell": {"a": 4.697, "c": 25.08}, "sites": [["Ca", "3a", 0, 0, 0], ["Ca", "3a", 0, 0, 0.1645], ["Au", "3a", 0, 0, 0.283], ["Au", "3a", 0, 0, 0.7584], ["Sb", "3a", 0, 0, 0.4095], ["Sb", "3a", 0, 0, 0.5819]]}}, "notes_on_the_results": {"notes": ["The crystal lies 57 meV per atom above another structure of this formula, one from OQMD in space group P6_3mc. That structure has a formation energy of −0.910 eV per atom and 24.4 Å³ per atom, and is listed with 6 atoms in its primitive cell. On its own mesh of k-points, that structure's gap is zero in r²SCAN+rVV10.", "Another structure of this formula, a measured one (COD 1510062) in space group P6_3/mmc, lies 46 meV per atom below the crystal.", "No lower state came from starting with parallel spins.", "Its electrons could fill whole bands, but these overlap the next by at least 0.75 eV."], "on_the_method": {"known_error": "On compounds with a large volume per atom in our tests, it missed measured formation enthalpies by 0.06 eV per atom and volumes by 1.7% on average. Its competing phases and elements may have used any of our builds. Put on one zero, their energies agreed within 0.13 meV per atom in nine of ten, but about one magnetic run in fifty ended in another state."}}, "run_times": {"relaxation_and_ground_state": ["The learned potential PET-MAD, first guess at the structure, which DFT may not use (6 atoms): 27 s on 4 vCPUs (Intel Xeon).", "r²SCAN+rVV10 single point, 5 runs (6 atoms): from 11 s (256 k-points, light settings) to 14 s (578 k-points) on 4 vCPUs (Intel Xeon), summing to 63 s.", "r²SCAN+rVV10 relaxation (6 atoms, 256 k-points, 6 steps): 12 s on 16 vCPUs (Intel Xeon).", "r²SCAN+rVV10 single point with band energies (6 atoms, 338 k-points, bands at 154 k-points): 11 s on 16 vCPUs (Intel Xeon).", "r²SCAN+rVV10 single point with density of states (6 atoms, 196 k-points, 1,568-point k-mesh for the density of states): 13 s on 16 vCPUs (Intel Xeon).", "r²SCAN+rVV10+SOC single point with density of states (6 atoms, 196 k-points, 1,568-point k-mesh for the density of states): 39 s on 16 vCPUs (Intel Xeon).", "Together these used 26 vCPU-minutes."]}}